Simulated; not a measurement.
{"formula": "Na4Cr3VO8", "space_group": "R-3m", "property": "band gap", "method": {"name": "HSE06, without phonons or spin–orbit coupling", "program": "dft", "known_error": "In our tests on 44 magnetic insulators of 3d metals, HSE06 missed the measured gap, mostly an edge of absorption, by 0.7 eV on average, and was usually too wide."}, "notes": ["Excitations within a partly filled d shell can absorb light far below this gap.", "The remaining notes are on the crystal's structure and ground state.", "r²SCAN+U can choose the wrong magnetic order, or give one to a crystal that really has none."], "caution": "The crystal's structure or ground state is in some doubt; see the notes after the results.", "structure": {"cell": {"a": 5.973, "c": 15.919}, "sites": [["Na", "3a", 0, 0, 0], ["Na", "9e", 0.5, 0, 0], ["Cr", "9d", 0.5, 0, 0.5], ["V", "3b", 0, 0, 0.5], ["O", "6c", 0, 0, 0.2328], ["O", "18h", 0.1654, 0.8346, 0.0999]], "relaxed_in": "r²SCAN+U (U = 1 eV on Cr and 1 eV on V)", "starting_structure": "a calculated one from the Alexandria database"}, "values": {"band_gap_eV": 2.93, "gap_type": null, "least_direct_gap_eV": null, "sizes_of_the_largest_moments_within_atomic_spheres_μB": {"Cr": 2.48, "V": 1.54}}, "ground_state": {"method": "r²SCAN+U", "program": "dft", "energy_above_hull_meV_per_atom": 5, "band_gap_eV": 1.51, "magnetic_order": "antiferromagnetic", "kind_of_order_is_decided_in_this_method": false}, "notes_on_the_results": {"notes": ["Whether the gap is direct is left open, since the calculated cell, of 32 atoms, is nearly 8 copies of a smaller one, whose bands it folds together.", "The remaining notes are on the crystal's structure and ground state.", "The magnetic order is undecided, since the lowest states are too close to rank with confidence.", "The magnetic order is in doubt, since the runs that ranked the orders may have filled the orbitals differently.", "In its magnetic order, a distortion strains the crystal by up to 0.3% and shifts atoms by up to 0.01 Å, which is averaged out in the structure that is given."]}, "run_times": {"this_property": ["HSE06 single point with band energies (32 atoms, 24 k-points, bands at 6 k-points, spin-polarised): 2.5 min on 16 vCPUs (Intel Xeon)."]}}